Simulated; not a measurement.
{"formula": "K3Y(AsO4)2", "space_group": "P-3m1", "property": "orbital make-up of the electronic states", "method": {"name": "r²SCAN, with Löwdin's projections of the states", "program": "our DFT code", "known_error": "In our tests on 61 crystals, our DFT code and VASP agreed within 0.05 eV on a centre and 1 point on a share nine times in ten, but another choice of orbitals often changes a share by 10 to 60% of itself, and typically moves a centre by 0.1 eV, or by 0.3 for an early metal's d and 0.7 for a metal's p."}, "notes": ["Our DFT code projects the states on free atoms' orbitals, made orthogonal by Löwdin's method, and our own script averages over energy, so counts and shares are approximate.", "A shell's centre is the mean energy of the middle 80% of its filled states, over all its element's atoms, and its marks are the means around their 10% and 90% points. Its count includes its share of the bonds, so a formally empty shell has one too.", "What a shell has below the lowest energy that is counted, as in the 2s bands of N, O and F, is left out, so its count can be short.", "Energies are from the valence-band top, and states are counted down to −12 eV, or −17 for K 3p and As 4s. A shell may have gaps between its marks, so its centre is a mean and needn't be a level. Weight in a distant band can pull a mark far out, and the centre too.", "The shares of the highest filled and the lowest empty state are means over any states that are degenerate with them. Those within 0.3 eV can differ, since a flatter band nearby can outweigh that state.", "The d shell of Y is wide enough to take in part of the neighbours' states, so its weight in the filled states can be too high.", "The remaining notes are on the crystal's structure and ground state.", "The gap in r²SCAN is typically 20 to 30% too narrow, by our tests."], "caution": "Some of these results are doubtful; see the notes after them.", "structure": {"cell": {"a": 5.843, "c": 7.533}, "sites": [["K", "1a", 0, 0, 0], ["K", "2d", "1/3", "2/3", 0.3133], ["Y", "1b", 0, 0, 0.5], ["As", "2d", "1/3", "2/3", 0.763], ["O", "2d", "1/3", "2/3", 0.9811], ["O", "6i", 0.1778, 0.8222, 0.6756]], "relaxed_in": "r²SCAN", "starting_structure": "a calculated one, made by putting other elements into a structure from the Materials Project or the Crystallography Open Database and relaxing it with the learned potential PET-OMat"}, "values": {"filled_shells": {"K 3p": {"electrons_per_atom": 6.0, "centre_eV": -11.44, "lower_mark_eV": -11.5, "upper_mark_eV": -11.4}, "Y 4d": {"electrons_per_atom": 1.3, "centre_eV": -3.08, "lower_mark_eV": -6.8, "upper_mark_eV": -1.3}, "As 4s": {"electrons_per_atom": 0.5, "centre_eV": -7.86, "lower_mark_eV": -8.1, "upper_mark_eV": -7.5}, "As 4p": {"electrons_per_atom": 1.2, "centre_eV": -4.31, "lower_mark_eV": -4.9, "upper_mark_eV": -2.6}, "O 2p": {"electrons_per_atom": 5.0, "centre_eV": -1.95, "lower_mark_eV": -5.1, "upper_mark_eV": -0.3}}, "shares_within_0.3_eV_of_the_valence_band_top_percent": {"O 2p": 97, "As 4p": 1, "the rest": 2}, "shares_within_0.3_eV_of_the_conduction_band_bottom_percent": {"O 2p": 14, "As 4s": 11, "Y 4d": 1, "the rest": 74}, "shares_of_the_highest_filled_state_percent": {"O 2p": 98, "the rest": 1}, "shares_of_the_lowest_empty_state_percent": {"O 2p": 12, "As 4s": 10, "Y 4d": 1, "the rest": 77}}, "ground_state": {"method": "r²SCAN", "program": "our DFT code", "energy_above_hull_meV_per_atom": 10, "magnetic_order": "none"}, "notes_on_the_results": {"notes": ["The highest energy at which K 3p holds most of the states is −11.35 eV, and the next band begins 3.15 eV above that.", "The rest of the states lies in shells that aren't named, such as most elements' outer s, or in no orbital, as between the atoms. At the conduction-band bottom it is so large that the named shells are a poor description. Most metals' empty p shells aren't projected on, so their neighbours' counts and shares take in part of that weight.", "The remaining notes are on the crystal's structure and ground state.", "The crystal lies 10 meV per atom above another structure of this formula, one built by analogy with a form of K₃LaAs₂O₈, in space group P2_1/m."]}, "run_times": {"this_property": ["Our DFT code, r²SCAN single point with density of states (14 atoms, 100 k-points, 968-point k-mesh for the density of states): 17 s on 16 vCPUs (Intel Xeon)."]}}